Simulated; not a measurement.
{"formula": "CaYPtZn", "space_group": "Amm2", "property": "relaxed structure and formation energy", "method": {"name": "r²SCAN", "program": "our DFT code", "known_error": "On alloys and other crystals with few anions or none in our tests, it missed measured formation enthalpies by 0.05 eV per atom and volumes by 1.5% on average. Its competing phases and elements may have used any of our builds. Put on one zero, their energies agreed within 0.13 meV per atom in nine of ten, but about one magnetic run in fifty ended in another state."}, "notes": ["A learned potential took the relaxation's first steps, and DFT finished it. No distortion of lower symmetry was looked for, except any that an order of spins or orbitals brings, so the crystal may be unstable against one.", "The values with spin–orbit coupling rest on a further run, with no atom moved. All the others leave it out. In our tests on six compounds, our DFT code and VASP differed by 0.01 eV per atom on average in the coupling's effect on the formation energy.", "The hull is built from a list of measured and predicted phases of these elements, in the same method. Most of those were relaxed by a learned potential and then loosely by DFT, which in a few left the potential's cell as it was.", "In our tests the cohesive energies of 22 transition metals missed by 0.4 eV per atom on average, and a compound carries its elements' errors in proportion.", "The states at the Fermi level are averaged over about 0.1 eV.", "Our list of phases has no other structure of this formula, so none was compared."], "structure": {"cell": {"a": 4.182, "b": 3.962, "c": 11.268}, "sites": [["Ca", "2a", 0, 0, 0], ["Y", "2b", 0.5, 0, 0.2866], ["Pt", "2a", 0, 0, 0.7232], ["Zn", "2b", 0.5, 0, 0.5791]], "relaxed_in": "r²SCAN", "before_relaxation": {"source": "a calculated one from the Alexandria database", "space_group": "Amm2", "cell": {"a": 4.21, "b": 3.981, "c": 11.309}, "sites": [["Ca", "2a", 0, 0, 0], ["Y", "2b", 0.5, 0, 0.2874], ["Pt", "2a", 0, 0, 0.7251], ["Zn", "2b", 0.5, 0, 0.5777]]}}, "values": {"formation_energy_eV_per_atom": -0.778, "energy_above_hull_meV_per_atom": 43, "cohesive_energy_eV_per_atom": 4.12, "band_gap_eV": 0.0, "states_at_fermi_level_per_eV_per_atom": 0.6, "unenhanced_sommerfeld_coefficient_mJ_per_K2_per_mol_of_atoms": 1.42, "density_g_per_cm3": 6.93, "volume_Å3_per_atom": 23.34, "magnetic_order": "none", "formation_energy_with_spin_orbit_eV_per_atom": -0.764, "band_gap_with_spin_orbit_eV": 0.0, "states_at_fermi_level_with_spin_orbit_per_eV_per_atom": 0.59, "dimensions_of_bonding": 3, "is_polar": true, "nearest_neighbours_Å": {"Pt–Zn": 2.65, "Y–Pt": 2.97, "Ca–Zn": 3.02}, "neighbours": {"Ca": "4 Zn at 3.02 Å, 3 Pt (1 at 3.12 and 2 at 3.20 Å) and 6 Y (4 at 3.75 and 2 at 3.85 Å)", "Y": "4 Pt at 2.97 Å, 3 Zn (2 at 3.06 and 1 at 3.30 Å) and 6 Ca (4 at 3.75 and 2 at 3.85 Å)", "Pt": "2 Zn at 2.65 Å (104° apart), 4 Y at 2.97 Å and 3 Ca (1 at 3.12 and 2 at 3.20 Å)", "Zn": "2 Pt at 2.65 Å (104° apart), 4 Ca at 3.02 Å and 3 Y (2 at 3.06 and 1 at 3.30 Å)"}, "shortest_distances_of_other_pairs_Å": {"Ca–Ca": 3.96, "Y–Y": 3.96, "Pt–Pt": 3.96, "Zn–Zn": 3.96}, "lowest_mixture_of_other_formulas": [{"formula": "Ca7Pt3", "space_group": "Pnma", "share_of_atoms": 0.357, "formation_energy_eV_per_atom": -0.769, "structure_is_by_analogy": true}, {"formula": "YZn2", "space_group": "Imma", "share_of_atoms": 0.321, "formation_energy_eV_per_atom": -0.453, "structure_is_by_analogy": true}, {"formula": "YPt", "space_group": "Pnma", "share_of_atoms": 0.214, "formation_energy_eV_per_atom": -1.351, "structure_is_from": "the Materials Project"}, {"formula": "YPtZn", "space_group": "Pnma", "share_of_atoms": 0.107, "formation_energy_eV_per_atom": -1.04, "structure_is_by_analogy": true}], "energy_above_that_mixture_meV_per_atom": 43}, "notes_on_the_results": {"notes": ["The formation energy is relative to fcc Ca, hcp Y (ferromagnetic in r²SCAN, unlike the real metal; the moments lower that metal by about 40 meV per Y atom), fcc Pt and hcp Zn.", "No lower state came from starting with parallel or opposed spins."]}, "run_times": {"relaxation_and_ground_state": ["The learned potential PET-MAD, first guess at the structure, which DFT may not use (4 atoms): 13 s on 4 vCPUs (AMD EPYC).", "Our DFT code, r²SCAN single point, 10 runs: from 10 s (4 atoms, 420 k-points, light settings) to 34 s (8 atoms, 288 k-points, spin-polarised, light settings) on 4 vCPUs, summing to 3.0 min.", "Our DFT code, r²SCAN single point, 2 runs (8 atoms, spin-polarised, light settings): 14 s (200 k-points) and 21 s (270 k-points) on 16 vCPUs (AMD EPYC).", "Our DFT code, r²SCAN relaxation (4 atoms, 400 k-points, 5 steps): 18 s on 4 vCPUs (Intel Xeon).", "Our DFT code, r²SCAN relaxation (4 atoms, 2,304 k-points, 5 steps): 28 s on 16 vCPUs (AMD EPYC).", "Our DFT code, r²SCAN single point with band energies (4 atoms, 480 k-points, bands at 358 k-points): 21 s on 4 vCPUs (AMD EPYC).", "Our DFT code, r²SCAN single point with density of states (4 atoms, 1,500 k-points): 27 s on 4 vCPUs (AMD EPYC).", "Our DFT code, r²SCAN+SOC single point with density of states (4 atoms, 1,500 k-points): 29 s on 16 vCPUs (AMD EPYC).", "Together these used 42 vCPU-minutes."]}}